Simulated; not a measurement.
{"formula": "Rh2CuGa", "space_group": "P4/mmm", "property": "orbital make-up of the electronic states", "method": {"name": "r²SCAN, with Löwdin's projections of the states", "program": "our DFT code", "known_error": "In our tests on 61 crystals, our DFT code and VASP agreed within 0.05 eV on a centre and 1 point on a share nine times in ten, but another choice of orbitals often changes a share by 10 to 60% of itself, and typically moves a centre by 0.1 eV, or by 0.3 for an early metal's d and 0.7 for a metal's p."}, "notes": ["Our DFT code projects the states on free atoms' orbitals, made orthogonal by Löwdin's method, and our own script averages over energy, so counts and shares are approximate.", "A shell's centre is the mean energy of the middle 80% of its filled states, over all its element's atoms, and its marks are the means around their 10% and 90% points. Its count includes its share of the bonds, so a formally empty shell has one too.", "Energies are from the Fermi level, and states are counted down to −12 eV, or −17 for Ga 4s and Ga 4p. A shell may have gaps between its marks, so its centre is a mean and needn't be a level. Weight in a distant band can pull a mark far out, and the centre too.", "Densities of states are of both spins, and are converged to about 5%, except beside narrow peaks and in dips. Those at the Fermi level are averaged over about 0.1 eV, so beside a steep edge they take in its tail.", "The rest of the states lies in shells that aren't named, such as most elements' outer s, or in no orbital, as between the atoms. Most metals' empty p shells aren't projected on, so their neighbours' counts and shares take in part of that weight."], "caution": "The crystal's structure or ground state is in some doubt; see the notes after the results.", "values": {"filled_shells": {"Rh 4d": {"electrons_per_atom": 8.4, "centre_eV": -2.46, "lower_mark_eV": -4.8, "upper_mark_eV": -0.6}, "Cu 3d": {"electrons_per_atom": 9.6, "centre_eV": -2.61, "lower_mark_eV": -4.2, "upper_mark_eV": -1.1}, "Ga 4s": {"electrons_per_atom": 1.1, "centre_eV": -7.4, "lower_mark_eV": -9.2, "upper_mark_eV": -2.9}, "Ga 4p": {"electrons_per_atom": 2.1, "centre_eV": -4.05, "lower_mark_eV": -6.9, "upper_mark_eV": -1.4}}, "states_at_the_fermi_level_per_eV_per_atom": 1.08, "mean_states_per_eV_per_atom_in_ranges_from_the_fermi_level": {"−1.5 to 0 eV": 1.25, "−0.3 to 0 eV": 1.09, "0 to 0.3 eV": 0.72, "0 to 1.5 eV": 0.32}, "shares_at_the_fermi_level_percent": {"Rh 4d": 73, "Cu 3d": 21, "Ga 4p": 2, "Ga 4s": 1, "the rest": 3}, "states_at_the_fermi_level_per_eV_per_atom_of_its_element": {"Rh 4d": 1.57, "Cu 3d": 0.9, "Ga 4s": 0.038, "Ga 4p": 0.1}}, "structure": {"cell": {"a": 4.193, "c": 2.972}, "sites": [["Rh", "2e", 0, 0.5, 0.5], ["Cu", "1a", 0, 0, 0], ["Ga", "1c", 0.5, 0.5, 0]], "relaxed_in": "r²SCAN", "starting_structure": "a calculated one from the Alexandria database"}, "ground_state": {"method": "r²SCAN", "program": "our DFT code", "energy_above_hull_meV_per_atom": 38, "magnetic_order": "none"}, "notes_on_the_results": {"notes": ["Within 1.5 eV of the Fermi level the density of states, per eV and atom and averaged over about 0.1 eV, is highest (2.36) at −1.45 eV. It stays above half of that from −2.18 to −0.93 eV, which reaches beyond those 1.5 eV. Within 1.5 eV of the Fermi level it is lowest (0.15) at +0.70 eV.", "The remaining notes are on the crystal's structure and ground state.", "Another structure of this formula, one from the Materials Project in space group Fm-3m, lies 20 meV per atom below the crystal."]}, "run_times": {"this_property": ["Our DFT code, r²SCAN single point with density of states (4 atoms, 972 k-points, 5,632-point k-mesh for the density of states): 24 s on 4 vCPUs (Intel Xeon)."]}}